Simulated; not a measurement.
{"material": "amorphous HfO₂", "defect": "Br in place of O", "method": "These results are calculated by density functional theory, in the hybrid HSE06 unless a key names another functional. The film is modelled by 6 periodic cells, with no surface, which were chosen from 12 for a low energy and a wide gap. First the learned potential PET-MAD-S 1.6 quenched them from the melt at about 70 K/ps, with springs to keep hot anions from pairing. r²SCAN then aged each by keeping whichever of over 100 local disturbances lowered it, and r²SCAN+rVV10 relaxed it to zero stress. Plain r²SCAN then relaxed its atoms once more. Each site is a random O atom of a cell. The film only relaxes about the defect, and isn't melted or annealed with it, so an impurity that was there during growth may be bonded otherwise. Our plane-wave PAW DFT code relaxed each charge at fixed volume and spin, first in r²SCAN (500 eV) from distorted starts and from the neighbouring charges' structures, and then in HSE06 (450 eV) from the best of those, at Γ. Spin–orbit coupling and zero-point motion are left out. Charged cells have Kumagai and Oba's correction, and vertical levels that of Gake et al., both in our own code, with the film's dielectric constants from perturbation theory in r²SCAN, at Γ in one to three of its cells.", "known_error": "In our tests, mostly on vacancies, H and main-group guests in oxides and nitrides, a site's thermodynamic level in HSE06 moved by 0.05 eV in VASP at the same structures (root mean square), by 0.2 in a cell four times as large, and by 0.2 with 60% more starts, which moved a mean of six sites by 0.1. Most hardly moved, and a few by 1 eV or more. Those starts moved HSE06's vertical levels by 0.4 eV, and formation energies in both HSE06 and r²SCAN by 0.2, apart from two sites in Si₃N₄. Where we compared them, HSE06's gaps of such cells lay from about 1.5 eV under measured ones (SiO₂ and AlN) to about 1 over (Nb₂O₅), so whether a level near an edge is in a real film's gap isn't settled.", "check_against_measurements": "In HSE06, eleven vertical levels in amorphous oxides were 0.9 eV from measured absorption, photoemission and detrapping energies (root mean square), which misses our bar of 0.6, though an absorption also has the attraction that these leave out. The error in a change was 1.2 eV, against 2.1 for predicting none. HSE06's thermodynamic levels in two silicate glasses failed against redox potentials in melts: under 80% of pairs were in order, and changes were worse than predicting none. A melt compensates each charge and these cells don't, and the errors follow the defect's charge, by about 1 eV for each unit.", "warnings": [], "definitions": "A level is the Fermi level at which two relaxed charges are equal in energy, whatever barrier lies between them. A vertical level keeps the atoms of its first charge, and has no attraction between electron and hole. Each method's edges are its own highest filled and lowest empty levels of the same cell with nothing added. They can be tail states, and they and the film's own traps can lie on the miscoordinated atoms that a fast quench leaves. U is the level at which a charge gains an electron less that at which it loses one. It is given only at sites where every carrier is on or beside the defect, so its mean needn't be the difference of the mean levels. A carrier counts as spread if under about half of it lies in a sphere of 15 atoms' volume. So small a cell can't hold a shallow, hydrogen-like state. A state with no unpaired electron is spin-restricted. Each method has its own state of each charge, which is the lowest that it found, except that one with a spread carrier has to be 0.7 eV lower to count, and one with a carrier trapped elsewhere 0.5 eV. Charges that weren't tried can be lower, as the film itself can trap further carriers. A bond is any contact within 0.45 Å of the covalent radii's sum that no third atom bridges at over 80°. Formation energies have the Fermi level at the method's own valence edge, and exchange atoms with solid Br₂ and O₂ molecules. They leave out what the glass itself gained, where undoing the defect shows a gain. An atom's spin or share is that in its Voronoi cell.", "charges_tried": ["+1", "0", "−1"], "site": "3 of 6", "place_angstrom": [0.47, 6.8, 9.77], "bonds_of_the_O_that_was_there_in_r2scan": "Hf at 1.99, Hf at 2.04, Hf at 2.27 Å", "the_host_cells_atoms_by_number_of_bonds_in_r2scan": {"Hf": {"5": 1, "6": 13, "7": 21, "8": 1}, "O": {"2": 1, "3": 49, "4": 21, "5": 1}}, "structure_before_relaxing_made_from_the_r2scan_host": {"lattice_angstrom": [[10.938, -0.028, -0.03], [-0.025, 11.198, -0.152], [-0.032, -0.155, 10.97]], "positions_angstrom": {"Hf1": [6.68, 6.66, 3.52], "Hf2": [5.98, 1.16, 1.39], "Hf3": [10.53, 9.28, 6.73], "Hf4": [8.79, 0.35, 9.76], "Hf5": [5.12, 8.15, 1.07], "Hf6": [5.06, 5.29, 9.14], "Hf7": [2.03, 9.23, 1.51], "Hf8": [10.78, 1.2, 7.3], "Hf9": [0.88, 11.02, 4.26], "Hf10": [2.1, 4.07, 8.31], "Hf11": [7.64, 8.37, 9.2], "Hf12": [6.44, 10.15, 6.79], "Hf13": [2.28, 2.23, 1.56], "Hf14": [10.41, 8.07, 0.11], "Hf15": [1.04, 5.84, 5.53], "Hf16": [5.57, 2.1, 8.78], "Hf17": [10.15, 6.3, 8.27], "Hf18": [4.31, 5.18, 5.21], "Hf19": [4.87, 4.41, 1.29], "Hf20": [6.79, 6.37, 6.71], "Hf21": [10.22, 4.42, 2.96], "Hf22": [9.7, 7.99, 3.35], "Hf23": [2.2, 5.89, 10.92], "Hf24": [1.15, -0.02, 10.28], "Hf25": [4.48, 10.11, 9.85], "Hf26": [7.17, 3.62, 3.73], "Hf27": [3.73, 8.35, 4.34], "Hf28": [1.99, 2.65, 5.27], "Hf29": [8.8, 1.16, 4.87], "Hf30": [8.14, 5.59, 0.51], "Hf31": [3.17, 10.43, 6.83], "Hf32": [6.45, 10.24, 3.34], "Hf33": [9.12, 10.87, 1.59], "Hf34": [5.0, 1.33, 5.14], "Hf35": [8.44, 3.49, 8.12], "Hf36": [10.64, 3.07, 10.77], "O37": [4.13, 3.11, 4.81], "O38": [10.12, 0.3, 3.44], "O39": [2.72, 10.81, 8.86], "O40": [5.93, 8.7, 10.24], "O41": [3.45, 8.84, 10.97], "O42": [2.77, 8.72, 6.07], "O43": [6.44, 3.84, 8.11], "O44": [6.55, 6.6, 8.76], "O45": [6.88, 2.2, 5.1], "O46": [9.47, 10.98, 6.2], "O47": [2.85, 4.48, 1.15], "O48": [9.28, 4.02, 1.08], "O49": [10.67, 6.25, 3.95], "O50": [9.57, 6.83, 1.56], "O51": [7.49, 10.39, 8.51], "O52": [5.23, 0.78, 10.31], "O53": [7.72, 0.53, 11.42], "O54": [2.3, 9.81, 3.5], "O55": [0.19, 7.32, 6.65], "O56": [2.79, 6.46, 4.64], "O57": [10.61, 10.83, 8.56], "O58": [3.47, 7.97, 2.3], "O59": [5.57, 10.28, 1.34], "O60": [8.95, 9.64, -0.3], "O61": [5.37, 0.91, 7.2], "O62": [8.14, 7.46, 4.57], "O63": [7.1, 8.33, 7.02], "O64": [10.7, 9.17, 4.68], "O65": [1.09, 4.36, 10.06], "O66": [9.1, 3.02, 3.86], "O67": [8.19, 9.33, 2.62], "O68": [4.89, 10.07, 5.2], "O69": [5.29, 7.09, 5.11], "O70": [1.27, 7.32, 1.15], "O71": [0.41, 4.92, 7.39], "O72": [1.51, 1.97, 10.61], "O73": [8.54, 5.43, 7.22], "O74": [4.37, 6.29, 0.14], "O75": [7.69, 0.67, 2.88], "O76": [10.01, 2.09, 9.04], "O77": [4.01, 3.38, 8.98], "O78": [9.32, 4.5, 9.63], "O79": [0.77, 4.07, 4.46], "O80": [5.13, 5.16, 3.13], "O81": [9.46, 8.28, 8.15], "O82": [4.26, 2.41, 1.27], "O83": [7.54, 1.86, 9.11], "O84": [6.68, 6.8, 1.4], "O85": [0.9, 9.48, -0.3], "O86": [7.26, 10.9, 5.1], "O87": [6.61, 5.03, 5.09], "O88": [9.15, 2.34, 6.62], "O89": [2.61, 4.49, 6.27], "O90": [5.66, 8.41, 3.12], "O91": [1.95, 1.58, 3.46], "O92": [3.05, 0.81, 5.67], "O93": [2.23, 11.33, 0.97], "O94": [5.2, 0.71, 3.31], "O95": [0.23, 1.56, 5.35], "O96": [3.02, 5.78, 8.99], "O97": [1.09, 10.68, 6.47], "O98": [4.92, 5.58, 7.08], "O99": [10.31, 0.84, 0.31], "O100": [0.56, 3.38, 1.78], "O101": [10.72, 9.29, 1.93], "O102": [6.3, 4.62, -0.23], "O103": [8.11, 5.24, 2.87], "O104": [4.79, 9.66, 7.92], "O105": [6.48, 3.09, 1.97], "O106": [8.74, 6.89, 10.13], "O107": [1.59, 2.31, 7.4], "Br108": [0.47, 6.8, 9.77]}}, "gap_in_hse06_ev": 5.76, "gap_in_r2scan_ev": 4.62, "levels": [{"charges": "+1/0", "above_valence_edge_in_hse06_ev": 4.55, "below_conduction_edge_in_hse06_ev": 1.21, "above_valence_edge_in_r2scan_ev": 3.69, "notes_on_hse06": ["Here a carrier lies mainly on the film's atoms beyond the defect's first neighbours at charge 0, in a trap that the film has anyway or that the defect made."]}, {"charges": "0/−1", "above_valence_edge_in_hse06_ev": 5.02, "below_conduction_edge_in_hse06_ev": 0.74, "above_valence_edge_in_r2scan_ev": 4.2, "notes_on_hse06": ["Here a carrier lies mainly on the film's atoms beyond the defect's first neighbours at charge 0 and −1, in a trap that the film has anyway or that the defect made."]}], "states_in_hse06": [{"charge": "+1", "unpaired_electrons": 0, "lowest_of_the_charges_tried_at_fermi_levels": "below 4.55 eV", "formation_energy_in_r2scan_ev": 0.97, "correction_included_in_hse06_ev": 0.23, "bonds_of_the_added_Br": "Hf at 2.76, Hf at 2.91, Hf at 3.11 Å", "unpaired_electrons_tried_in_either_method": [0], "starts": {"HSE06": 1, "r²SCAN": 7}, "largest_force_ev_per_angstrom": 0.026, "relaxed_positions_of_atoms_that_moved_over_0.15_angstrom": {"Hf14": [10.37, 8.22, 0.17], "Hf17": [9.99, 6.26, 8.08], "Hf23": [2.42, 5.85, 11.04], "O44": [6.71, 6.52, 8.78], "O48": [9.33, 4.16, 1.02], "O49": [10.76, 6.23, 3.74], "O50": [9.47, 7.0, 1.52], "O55": [-0.24, 7.18, 6.29], "O63": [6.93, 8.34, 7.06], "O65": [1.03, 4.64, 10.07], "O70": [1.22, 7.36, 0.8], "O72": [1.53, 2.12, 10.58], "O81": [9.29, 8.25, 7.95], "O85": [0.81, 9.7, -0.16], "O96": [3.14, 5.71, 9.1], "O106": [9.0, 6.92, 10.02], "Br108": [1.25, 7.85, 8.68]}}, {"charge": "0", "unpaired_electrons": 1, "carriers": "some trapped elsewhere in the film", "lowest_of_the_charges_tried_at_fermi_levels": "above 4.55 eV and below 5.02 eV", "formation_energy_in_r2scan_ev": 4.66, "bonds_of_the_added_Br": "Hf at 2.80, Hf at 2.96 Å", "atoms_with_most_spin": [{"atom": "Hf17", "spin": 0.33, "from_the_added_atom_angstrom": 3.0, "bonds": "O at 2.04, O at 2.07, O at 2.09, O at 2.17, O at 2.37, O at 2.42, Br at 2.96 Å"}, {"atom": "Hf14", "spin": 0.31, "from_the_added_atom_angstrom": 3.6, "bonds": "O at 2.06, O at 2.06, O at 2.12, O at 2.13, O at 2.14, O at 2.22 Å"}], "unpaired_electrons_tried_in_either_method": [1], "starts": {"HSE06": 3, "r²SCAN": 13}, "largest_force_ev_per_angstrom": 0.019, "relaxed_positions_of_atoms_that_moved_over_0.15_angstrom": {"Hf14": [10.29, 8.14, 0.05], "Hf23": [2.38, 5.82, 11.04], "O42": [2.66, 8.85, 5.78], "O49": [10.75, 6.24, 3.78], "O54": [2.32, 9.86, 3.34], "O55": [-0.34, 7.18, 6.35], "O58": [3.38, 7.88, 2.19], "O65": [1.04, 4.56, 10.08], "O70": [1.2, 7.34, 0.78], "O85": [0.79, 9.6, -0.3], "O96": [3.11, 5.68, 9.1], "Br108": [1.63, 7.96, 8.29]}}, {"charge": "−1", "unpaired_electrons": 0, "carriers": "some trapped elsewhere in the film", "lowest_of_the_charges_tried_at_fermi_levels": "above 5.02 eV", "formation_energy_in_r2scan_ev": 8.87, "correction_included_in_hse06_ev": -0.06, "bonds_of_the_added_Br": "Hf at 2.80, Hf at 2.89 Å", "trapped_pairs": [{"what": "a pair of electrons", "mainly_on": [{"atom": "Hf11", "share": 0.21, "from_the_added_atom_angstrom": 4.7, "bonds": "O at 2.08, O at 2.10, O at 2.13, O at 2.18, O at 2.23, O at 2.23, O at 2.46 Å"}, {"atom": "Hf17", "share": 0.2, "from_the_added_atom_angstrom": 2.8, "bonds": "O at 2.02, O at 2.04, O at 2.11, O at 2.13, O at 2.16, Br at 2.80 Å"}, {"atom": "Hf20", "share": 0.2, "from_the_added_atom_angstrom": 5.8, "bonds": "O at 2.03, O at 2.06, O at 2.08, O at 2.11, O at 2.19, O at 2.30 Å"}]}], "other_minima": [{"uncorrected_energy_over_this_in_hse06_ev": 0.13, "unpaired_electrons": 2}], "unpaired_electrons_tried_in_either_method": [0, 2], "starts": {"HSE06": 3, "r²SCAN": 25}, "largest_force_ev_per_angstrom": 0.02, "relaxed_positions_of_atoms_that_moved_over_0.15_angstrom": {"Hf1": [6.67, 6.66, 3.7], "Hf3": [10.64, 9.26, 6.54], "Hf4": [8.64, 0.13, 9.74], "Hf6": [4.86, 5.11, 9.25], "Hf7": [2.04, 9.39, 1.39], "Hf9": [1.0, 11.13, 4.25], "Hf10": [1.73, 3.94, 8.53], "Hf11": [7.66, 8.16, 9.02], "Hf12": [6.3, 9.89, 6.77], "Hf14": [10.41, 8.32, 0.07], "Hf17": [9.91, 6.5, 7.89], "Hf18": [4.32, 5.26, 5.42], "Hf19": [4.94, 4.3, 1.43], "Hf20": [6.93, 5.95, 7.22], "Hf21": [10.15, 4.38, 3.11], "Hf23": [2.25, 5.75, 11.23], "Hf24": [1.2, 0.26, 10.19], "Hf25": [4.64, 10.09, 9.78], "Hf26": [7.09, 3.69, 3.91], "Hf28": [2.1, 2.71, 5.36], "Hf30": [8.22, 5.83, 0.29], "Hf33": [9.17, 11.02, 1.61], "Hf35": [8.5, 3.33, 8.13], "Hf36": [10.44, 3.14, 10.89], "O37": [4.21, 3.09, 5.04], "O39": [2.79, 10.95, 8.89], "O40": [5.93, 8.53, 10.22], "O41": [3.52, 8.99, 10.99], "O42": [2.52, 8.83, 5.85], "O44": [6.71, 6.17, 9.39], "O47": [2.86, 4.43, 1.48], "O48": [9.31, 4.43, 1.23], "O49": [10.8, 6.28, 3.67], "O50": [9.33, 7.16, 1.41], "O51": [7.21, 10.24, 8.55], "O54": [2.37, 9.95, 3.31], "O55": [-0.35, 7.23, 6.15], "O57": [10.51, 11.15, 8.66], "O58": [3.37, 7.91, 2.19], "O61": [5.27, 0.77, 7.29], "O62": [8.1, 7.79, 4.44], "O63": [6.73, 8.01, 7.14], "O64": [10.85, 9.27, 4.5], "O65": [0.75, 4.7, 10.34], "O67": [8.26, 9.45, 2.51], "O69": [5.11, 7.13, 5.0], "O70": [1.21, 7.47, 0.77], "O71": [0.44, 5.09, 7.47], "O72": [1.55, 2.27, 10.53], "O73": [8.74, 5.04, 7.07], "O74": [4.38, 6.17, 0.24], "O76": [10.45, 2.66, 8.79], "O77": [3.88, 3.29, 8.65], "O78": [8.84, 4.23, 9.89], "O80": [5.25, 4.99, 3.32], "O81": [9.37, 8.59, 7.94], "O82": [4.26, 2.36, 1.47], "O83": [7.6, 1.69, 8.97], "O84": [6.6, 6.46, 1.44], "O85": [0.83, 9.79, -0.3], "O87": [6.55, 5.13, 5.35], "O88": [9.1, 2.18, 6.6], "O93": [2.13, 11.52, 0.93], "O96": [2.85, 5.5, 9.31], "O98": [4.84, 5.76, 7.32], "O99": [10.22, 1.11, 0.2], "O100": [0.42, 3.31, 1.85], "O102": [5.68, 3.85, -0.43], "O103": [8.22, 5.29, 3.38], "O104": [4.62, 9.48, 7.88], "O106": [9.26, 6.87, 9.88], "Br108": [1.34, 7.91, 8.51]}}]}